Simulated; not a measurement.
{"formula": "UO2(OH)2", "space_group": "Cmce", "property": "orbital make-up of the electronic states", "method": {"name": "r²SCAN+rVV10, with Löwdin's projections of the states", "program": "our DFT code", "known_error": "In our tests on 61 crystals, our DFT code and VASP agreed within 0.05 eV on a centre and 1 point on a share nine times in ten, but another choice of orbitals often changes a share by 10 to 60% of itself, and typically moves a centre by 0.1 eV, or by 0.3 for an early metal's d and 0.7 for a metal's p."}, "notes": ["Our DFT code projects the states on free atoms' orbitals, made orthogonal by Löwdin's method, and our own script averages over energy, so counts and shares are approximate.", "A shell's centre is the mean energy of the middle 80% of its filled states, over all its element's atoms, and its marks are the means around their 10% and 90% points. Its count includes its share of the bonds, so a formally empty shell has one too.", "What a shell has below the lowest energy that is counted, as in the 2s bands of N, O and F, is left out, so its count can be short.", "Energies are from the valence-band top, and states are counted down to −12 eV. A shell may have gaps between its marks, so its centre is a mean and needn't be a level. Weight in a distant band can pull a mark far out, and the centre too.", "In reality the 5f states of U are much changed by spin–orbit coupling and by correlation, which are left out, so their figures are only a rough guide.", "The shares of the highest filled and the lowest empty state are means over any states that are degenerate with them. Those within 0.3 eV can differ, since a flatter band nearby can outweigh that state.", "The rest of the states lies in shells that aren't named, such as most elements' outer s, or in no orbital, as between the atoms. Most metals' empty p shells aren't projected on, so their neighbours' counts and shares take in part of that weight.", "The d shell of U is wide enough to take in part of the neighbours' states, so its weight in the filled states can be too high.", "The remaining notes are on the crystal's structure and ground state.", "Where empty 5f levels set the gap, that in r²SCAN+rVV10 can be far narrower than a hybrid functional's, and we haven't tested it against measurement.", "With spin–orbit coupling a gap in r²SCAN+rVV10 is usually too narrow, so it needn't be nearer the real one than the gap without."], "values": {"filled_shells": {"U 6d": {"electrons_per_atom": 1.7, "centre_eV": -3.38, "lower_mark_eV": -5.8, "upper_mark_eV": -1.8}, "U 5f": {"electrons_per_atom": 2.6, "centre_eV": -1.87, "lower_mark_eV": -3.7, "upper_mark_eV": -0.7}, "O 2p": {"electrons_per_atom": 4.6, "centre_eV": -2.73, "lower_mark_eV": -5.5, "upper_mark_eV": -0.9}, "H 1s": {"electrons_per_atom": 0.3, "centre_eV": -5.54, "lower_mark_eV": -6.8, "upper_mark_eV": -3.5}}, "shares_within_0.3_eV_of_the_valence_band_top_percent": {"O 2p": 84, "U 5f": 10, "the rest": 6}, "shares_within_0.3_eV_of_the_conduction_band_bottom_percent": {"U 5f": 98, "O 2p": 1}, "shares_of_the_highest_filled_state_percent": {"O 2p": 82, "U 5f": 12, "the rest": 6}, "shares_of_the_lowest_empty_state_percent": {"U 5f": 100}}, "structure": {"cell": {"a": 4.211, "b": 10.221, "c": 6.83}, "sites": [["U", "4a", 0, 0, 0], ["O", "8f", 0, 0.0707, 0.3501], ["O", "8f", 0, 0.1618, 0.9004], ["H", "8f", 0, 0.1665, 0.3548]], "relaxed_in": "r²SCAN+rVV10", "starting_structure": "a calculated one from the Materials Project"}, "ground_state": {"method": "r²SCAN+rVV10", "program": "our DFT code", "energy_above_hull_meV_per_atom": 0, "magnetic_order": "none"}, "run_times": {"this_property": ["Our DFT code, r²SCAN+rVV10 single point with density of states (14 atoms, 196 k-points, 1,568-point k-mesh for the density of states): 20 s on 16 vCPUs (AMD EPYC)."]}}